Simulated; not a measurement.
{"formula": "Sr2YPtO6", "space_group": "Fm-3m", "property": "Bader charges", "method": {"name": "r²SCAN, with Bader's analysis of the density", "program": "our DFT code", "known_error": "In our tests on over 100 crystals, our DFT code's and VASP's mean charges of an element differed by 0.01 e in the median, and by about 0.3 e at most, in perchlorates, where our DFT code's match a calculation with all the electrons."}, "notes": ["A Bader charge is not an oxidation state: in a salt it's usually smaller, and in an alloy it also counts how the atoms share the space.", "Our own script averages the atoms' charges, and gives any maximum of the density on a bond between two like atoms of a non-metal or metalloid to those atoms.", "Electrons between the atoms, as in an electride, count as an atom's unless the density has a maximum there.", "The values leave out spin–orbit coupling.", "The remaining notes are on the crystal's structure and ground state.", "Without a U, r²SCAN can turn an insulating oxide or halide with moments into a metal.", "The magnetic orders were compared without spin–orbit coupling, which is strong on Pt, and can change which is lowest.", "r²SCAN can give a metal moments that are too large, or that the real one lacks, and can choose the wrong order."], "caution": "The crystal's structure or ground state is in some doubt; see the notes after the results.", "structure": {"cell": {"a": 8.238}, "sites": [["Sr", "8c", 0.25, 0.25, 0.25], ["Y", "4a", 0, 0, 0], ["Pt", "4b", 0.5, 0.5, 0.5], ["O", "24e", 0.263, 0, 0]], "relaxed_in": "r²SCAN", "starting_structure": "a calculated one from the Alexandria database"}, "values": {"mean_charges_e": {"Sr": 1.65, "Y": 2.18, "Pt": 1.88, "O": -1.23}, "mean_basin_volumes_Å3": {"Sr": 17.5, "Y": 11.3, "Pt": 11.1, "O": 13.7}}, "ground_state": {"method": "r²SCAN", "program": "our DFT code", "energy_above_hull_meV_per_atom": 33, "magnetic_order": "ferromagnetic"}, "repeats": [{"of": "Bader's analysis", "report": ["The program critic2 divided VASP's r²SCAN density of our DFT code's structure among the atoms by Bader's method.", "Bader charges, in e, as each element's mean: Sr +1.65, Y +2.17, Pt +1.84 and O −1.22."]}], "notes_on_the_results": {"notes": ["The remaining notes are on the crystal's structure and ground state.", "The crystal lies 33 meV per atom above another structure of this formula, one from Alexandria in space group P2_1/c.", "The Pt ions lie on a symmetry axis and, by a rough count from the net moment, may have their d level partly filled. Uniform strains that split it led to no clearly lower state, but no run started from a Jahn–Teller distortion that alternates from ion to ion. So r²SCAN could have missed a gap that needs such a distortion, or an order of the orbitals or charges.", "Spin–orbit coupling takes the ground state's largest spin moment from 0.35 to 0.06 μB."]}, "run_times": {"this_property": ["Our DFT code, r²SCAN single point with Bader charges (10 atoms, 9×9×9 k-mesh, spin-polarised): 40 s on 4 vCPUs (Intel Xeon)."]}}